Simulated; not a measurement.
{"formula": "HfCu6Zn5", "space_group": "Cmmm", "property": "electric field gradients and quadrupole couplings", "method": {"name": "r²SCAN", "program": "dft", "known_error": "In our tests on 74 crystals, 83 quadrupole couplings of various elements lay typically 10% from the measured ones, and within 25% four times in five, though small ones can be far off."}, "notes": ["The gradients are for atoms at rest. Vzz is the tensor's principal value of largest size. A coupling is the size of eQVzz/h, for the isotope's tabulated quadrupole moment Q (Stone, IAEA, INDC(NDS)-0833, 2021). A site's number counts its element's sites in the structure's order.", "Spin–orbit coupling is left out, which can move the gradients at and beside Hf. In our tests it moved some heavy elements' by next to nothing, and Bi's in Bi₂Se₃ by over half."], "caution": "Some of these results are doubtful; see the notes after them.", "structure": {"cell": {"a": 4.25, "b": 12.618, "c": 5.908}, "sites": [["Hf", "2a", 0, 0, 0], ["Cu", "4l", 0, 0.5, 0.2625], ["Cu", "8n", 0, 0.1742, 0.262], ["Zn", "2d", 0, 0, 0.5], ["Zn", "4i", 0, 0.3344, 0], ["Zn", "4j", 0, 0.3395, 0.5]], "relaxed_in": "r²SCAN", "starting_structure": "a calculated one from the Alexandria database"}, "values": {"sites": {"Hf": {"Vzz_1e21_V_per_m2": -9.42, "asymmetry": 0.42, "isotope": "177Hf", "quadrupole_coupling_size_MHz": 768, "highest_NQR_line_MHz": 162}, "Cu1": {"Vzz_1e21_V_per_m2": -0.93, "asymmetry": 0.71, "Vzz_axis": "along c", "isotope": "63Cu", "quadrupole_coupling_size_MHz": 4.96, "highest_NQR_line_MHz": 2.68}, "Cu2": {"Vzz_1e21_V_per_m2": 1.08, "asymmetry": 0.72, "Vzz_axis": "along its bonds to Hf and Zn", "isotope": "63Cu", "quadrupole_coupling_size_MHz": 5.74, "highest_NQR_line_MHz": 3.11}, "Zn1": {"Vzz_1e21_V_per_m2": -5.15, "asymmetry": 0.27, "isotope": "67Zn", "quadrupole_coupling_size_MHz": 15.2, "highest_NQR_line_MHz": 4.49}, "Zn2": {"Vzz_1e21_V_per_m2": 1.8, "asymmetry": 0.11, "isotope": "67Zn", "quadrupole_coupling_size_MHz": 5.3, "highest_NQR_line_MHz": 1.59}, "Zn3": {"Vzz_1e21_V_per_m2": -1.28, "asymmetry": 0.9, "isotope": "67Zn", "quadrupole_coupling_size_MHz": 3.79, "highest_NQR_line_MHz": 1.02}}}, "ground_state": {"method": "r²SCAN", "program": "dft", "energy_above_hull_meV_per_atom": 65, "magnetic_order": "none"}, "notes_on_the_results": {"notes": ["At Cu1, a coarser mesh of k-points changes the gradient by 9%.", "At Cu2, a coarser mesh of k-points changes the gradient by 7%.", "By Löwdin's projections, Cu1's d orbitals hold 9.74 electrons, and dxy + dx²−y² − (dxz + dyz)/2 − dz² is −0.01, with z along the axis of Vzz; Cu2's d orbitals hold 9.79 electrons, and dxy + dx²−y² − (dxz + dyz)/2 − dz² is +0.04, with z along the axis of Vzz. These counts move charge from anions to cations, so they compare only between sites with like neighbours, and to about 0.03 electron. A positive imbalance makes Vzz more positive, but uneven p orbitals, which aren't counted, often outweigh it.", "At Hf, Zn1, Zn2 and Zn3, a coarser mesh of k-points may change the gradient by up to a quarter, or by 0.04 × 10²¹ V/m² where it is small.", "Where the asymmetry is near 1, Vzz's sign and axis say little.", "The remaining notes are on the crystal's structure and ground state.", "The crystal's relaxation began in space group P2/m with 12 atoms in the primitive cell, and ended within 0.03 Å of the higher symmetry of space group Cmmm."]}, "run_times": {"this_property": ["r²SCAN single point with electric field gradients, 2 runs (12 atoms): 30 s (540 k-points) and 71 s (1,200 k-points) on 16 vCPUs (Intel Xeon).", "r²SCAN single point (12 atoms, 540 k-points): 42 s on 16 vCPUs (Intel Xeon).", "Together these used 38 vCPU-minutes."]}}